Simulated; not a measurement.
{"material": "amorphous Co₇₂Ta₁₁Fe₁₀B₇", "nominal_atomic_percent": {"B": 7.0, "Co": 72.0, "Fe": 10.0, "Ta": 11.0}, "how_its_cells_were_made": "The learned potential PET-OMat-S 1.0 cooled 4 melts of about 100 atoms (starting temperature 3400 to 4000 K) at 94 to 110 K/ps, with its pressure corrected to DFT's, to 45% of their starting temperature, and then to 300 K in a few ps. VASP, in r²SCAN at one k-point, with collinear spin from a ferromagnetic start, then relaxed each glass's atoms and volume at 0 K. So fast a quench leaves more disorder than a real glass has, and the composition may really crystallise or unmix.", "cell": "Number 3 of 4. One cell's values scatter about the glass's.", "atoms_in_the_cell": {"B": 7, "Co": 72, "Fe": 10, "Ta": 11}, "structure": {"method": "A learned potential's quench, relaxed in r²SCAN by VASP.", "cubic_cell_side_angstrom": 10.426, "positions_angstrom": {"B": [[3.1, 6.6, 4.23], [10.24, 1.24, 9.38], [2.2, 7.88, 7.54], [6.51, 7.37, 2.27], [9.44, 2.84, 9.35], [0.56, 7.05, 7.17], [4.45, 8.78, 9.37]], "Co": [[8.23, 4.18, 8.26], [2.07, 6.3, 6.15], [5.28, 6.69, 3.85], [1.21, 5.58, 4.06], [3.93, 4.12, 1.17], [3.42, 9.53, 7.66], [6.81, 2.14, 7.29], [2.31, 3.88, 5.33], [10.35, 9.68, 2.22], [4.05, 7.04, 7.88], [5.33, 0.34, 1.92], [1.89, 8.89, 9.44], [10.16, 7.15, 2.81], [3.61, 9.92, 0.5], [9.23, 5.16, 4.14], [5.62, 7.04, 9.7], [0.75, 1.91, 5.93], [7.31, 10.38, 0.24], [9.7, 10.29, 6.24], [2.62, 2.01, 4.02], [8.13, 5.63, 6.16], [10.25, 8.59, 8.22], [7.32, 0.41, 5.46], [6.89, 2.19, 1.32], [6.6, 8.99, 3.42], [9.26, 8.98, 4.23], [3.81, 5.51, 9.69], [7.96, 5.78, 2.17], [1.18, 8.85, 6.14], [5.96, 6.76, 6.14], [1.24, 0.36, 0.42], [9.67, 9.75, 10.31], [1.63, 8.16, 3.91], [7.94, 6.02, 10.31], [5.13, 6.21, 1.44], [5.62, 8.95, 5.46], [2.84, 1.85, 1.38], [6.98, 6.32, 8.12], [5.18, 0.49, 4.18], [7.92, 8.2, 9.46], [2.93, 3.21, 9.78], [4.81, 2.45, 8.31], [3.66, 7.9, 5.64], [0.77, 0.09, 4.37], [1.78, 5.11, 0.32], [1.72, 8.47, 1.46], [10.25, 4.78, 9.53], [0.24, 3.33, 4.17], [9.24, 1.36, 4.43], [1.05, 2.72, 8.38], [9.2, 1.54, 0.69], [6.76, 2.23, 3.74], [1.89, 3.78, 2.46], [10.11, 6.98, 5.38], [2.88, 1.77, 6.91], [7.37, 2.14, 9.47], [3.93, 4.67, 3.47], [5.94, 8.65, 7.85], [2.98, 0.96, 9.24], [5.99, 4.44, 6.98], [6.22, 4.21, 2.09], [2.42, 10.41, 2.67], [8.26, 8.23, 1.6], [9.36, 2.04, 7.5], [4.23, 5.42, 5.62], [5.27, 0.46, 6.81], [9.32, 6.44, 8.17], [4.64, 2.52, 2.8], [8.49, 3.87, 0.49], [5.82, 8.69, 0.81], [5.44, 0.15, 9.19], [1.59, 6.4, 8.76]], "Fe": [[6.5, 4.71, 4.39], [10.33, 4.89, 1.86], [0.74, 2.83, 0.31], [8.63, 3.21, 2.77], [2.47, 6.27, 2.19], [3.38, 7.49, 0.22], [4.9, 1.91, 0.2], [0.49, 1.65, 2.52], [7.75, 7.08, 4.14], [0.99, 0.26, 7.92]], "Ta": [[4.79, 2.71, 5.53], [3.08, 10.31, 5.26], [3.17, 4.38, 7.62], [4.09, 8.55, 2.81], [8.21, 3.21, 5.64], [0.16, 4.62, 6.77], [5.96, 4.31, 9.67], [8.04, 0.29, 2.6], [8.11, 8.23, 6.56], [8.19, 0.02, 8.3], [10.28, 7.23, 0.17]]}}, "density": {"method": "The volume that VASP's r²SCAN gave after the learned potential's quench.", "known_error": "Against 31 measured amorphous metals it was 3% high on average, and its root-mean-square error in a change was 9%.", "g_per_cm3": 10.1}}